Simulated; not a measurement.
{"formula": "C12H16Br2CuN4O2", "space_group": "P-1", "property": "magnetic ground state among collinear orders", "method": {"name": "r²SCAN+rVV10", "program": "dft", "known_error": "On insulators without a U in our tests, it told rightly whether a magnet has a net moment or is an antiferromagnet in 124 of 135, missed measured ordered moments by 0.4 μB on average, and gave an order to 9 of 22 that really have none. Its competing phases and elements may have used any of our builds. Put on one zero, their energies agreed within 0.13 meV per atom in nine of ten, but about one magnetic run in fifty ended in another state."}, "notes": ["The moments are spins alone, and a site's is that within a sphere whose radius is about 0.4 of its atom's shortest bond.", "A label such as N1 counts that element's sites, in the structure's order.", "r²SCAN binds monovalent Cu in halides too weakly against divalent Cu and the metal, by 0.3 to 0.5 eV for each Cu atom in our tests against measurement. So it makes the real CuCl, CuBr and CuI unstable, and halides with less Cu too stable.", "Without a U, the gap in r²SCAN+rVV10 of a compound with moments on an open d shell can be several times too narrow."], "caution": "Some of these results are doubtful; see the notes after them.", "structure": {"cell": {"a": 3.852, "b": 7.888, "c": 12.355, "alpha": 86.91, "beta": 84.45, "gamma": 85.05}, "sites": [["N", "2i", 0.007, 0.1653, 0.8702], ["N", "2i", 0.0628, 0.6044, 0.3063], ["H", "2i", 0.0805, 0.575, 0.7946], ["H", "2i", 0.0846, 0.6297, 0.5132], ["H", "2i", 0.1235, 1.0178, 0.2293], ["H", "2i", 0.1368, 0.3685, 0.9542], ["H", "2i", 0.2102, 0.8802, 0.6139], ["H", "2i", 0.359, 0.1286, 0.45], ["H", "2i", 0.5088, 0.703, 0.6413], ["H", "2i", 0.5182, 0.615, 0.4501], ["Cu", "1a", 0, 0, 0], ["C", "2i", 0.0316, 0.4425, 0.7886], ["C", "2i", 0.0646, 0.3301, 0.8773], ["C", "2i", 0.0768, 0.8855, 0.2237], ["C", "2i", 0.116, 0.7672, 0.3117], ["C", "2i", 0.309, 0.7021, 0.4866], ["C", "2i", 0.4241, 0.7953, 0.5781], ["O", "2i", 0.2137, 0.8273, 0.4021], ["Br", "2i", 0.4391, 0.806, 0.9044]], "relaxed_in": "r²SCAN+rVV10", "starting_structure": "a measured one from the Crystallography Open Database"}, "values": {"magnetic_order": "antiferromagnetic", "kind_of_order_is_decided_in_this_method": true, "net_moment_μB_per_formula_unit": 0.0, "site_moments_μB": {"N1": [0.05, -0.05], "Cu": [0.56, -0.56], "Br": [0.09, -0.09]}, "list_of_orders": [{"order": "spins opposed in all of the Cu–Cu pairs at 3.85 Å, none at 7.89 Å and all at 12.36 Å", "energy_meV_per_magnetic_atom": -6.5}, {"order": "the ground state's order (spins opposed in all of the Cu–Cu pairs at 3.85 Å, all at 7.89 Å and all at 12.36 Å)", "energy_meV_per_magnetic_atom": -6.4}, {"order": "spins opposed in all of the Cu–Cu pairs at 3.85 Å, none at 7.89 Å and none at 12.36 Å", "energy_meV_per_magnetic_atom": -6.4}, {"order": "spins opposed in all of the Cu–Cu pairs at 3.85 Å, all at 7.89 Å and none at 12.36 Å", "energy_meV_per_magnetic_atom": -6.4}, {"order": "parallel spins", "energy_meV_per_magnetic_atom": 0}]}, "ground_state": {"method": "r²SCAN+rVV10", "program": "dft", "energy_above_hull_meV_per_atom": 252}, "notes_on_the_results": {"notes": ["By their coarse meshes of k-points, the list's energies can be several meV off.", "Spins are opposed in all of the Cu–Cu pairs at 3.85 Å. The spins form alternating (111) layers, 3.5 Å apart.", "This is the lowest state found from nine collinear starts. The list's distances and energies, per Cu, are from rougher runs with fewer k-points, on the structure relaxed from parallel spins. With the two compared states relaxed and with the full k-points, this state lies 6.5 meV per Cu below parallel spins. The list leaves out further states, from −0.2 up."]}}